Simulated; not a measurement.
{"formula": "Ba2Ge2Te5", "space_group": "Pna2_1", "property": "point defect", "of": {"defect": "Te vacancy", "site": ["Te", "4a", 0.0811, 0.7013, 0.5549]}, "method": {"name": "r²SCAN+rVV10 supercell at one k-point, searched from several starting structures in PBEsol, corrected for its size, and set against HSE06's band edges", "program": "VASP 6.6.1, with our DFT code for the band edges and the permittivity, and pydefect 0.10.1 for the correction", "known_error": "Seven anion vacancies' levels were 0.6 eV from measured ones on average; formation energies were 0.5 eV off for Schottky and Frenkel pairs, nearly all in halides, and a like calculation of neutral oxygen vacancies was 0.8 eV off."}, "notes": ["Charges from +2 to −2 were calculated, in a supercell of 72 atoms whose images lie 13.6 Å apart. There, at one mean-value k-point, away from Γ, VASP relaxed eleven defect structures with PBEsol, and then, with r²SCAN+rVV10, the best at each charge that the defect held. A relaxation stops, often at its first step in the second functional, once it is predicted to gain under 4 meV more in the first or 8 meV in the second, and that gain is counted. One that runs out of steps may have up to 50 meV left. The size correction (after Kumagai and Oba) uses a static permittivity of 13.5 to 14.6 by axis. Of three sites it is on the one that is lowest at a charge of 0, by 0.30 and 0.46 eV in PBEsol. Its other charges were started only there, and on another site its levels may differ. Of the five sites that Te has, only three were calculated.", "Only the nearest neighbours are listed, so longer bonds may be left out.", "The remaining notes are on the crystal's structure and ground state.", "Without spin–orbit coupling, a narrow gap in r²SCAN+rVV10 of a compound of Sb, Te, Hg or Tl can be too wide as well as too narrow."], "caution": "Some of these results are doubtful; see the notes after them.", "structure": {"cell": {"a": 13.426, "b": 9.211, "c": 9.993}, "sites": [["Ba", "4a", 0.1658, 0.1044, 0], ["Ba", "4a", 0.181, 0.0613, 0.4829], ["Ge", "4a", 0.0223, 0.3213, 0.6901], ["Ge", "4a", 0.0634, 0.5246, 0.3563], ["Te", "4a", 0.0044, 0.9545, 0.2382], ["Te", "4a", 0.0551, 0.6774, 0.9483], ["Te", "4a", 0.0811, 0.7013, 0.5549], ["Te", "4a", 0.2116, 0.3766, 0.2624], ["Te", "4a", 0.2151, 0.3441, 0.7178]], "relaxed_in": "r²SCAN+rVV10", "starting_structure": "a calculated one from the Materials Project"}, "values": {"host_band_gap_eV": 1.35, "stable_charges": [2, 0], "further_charges_may_be_stable": true, "transition_levels": [{"charges": "+2/0", "above_valence_band_eV": 0.42, "below_conduction_band_eV": 0.93}], "formation_energy_with_fermi_level_at_valence_band_top_eV": {"+2": -0.05, "+1": 1.02, "0": 0.79}, "formation_energy_with_fermi_level_in_mid_gap_eV": 0.79, "growth_for_these_energies": {"favours_the_defect": "most", "chemical_potentials_from_elements_at_0_K_eV": {"Te": -0.27}, "in_equilibrium_with": ["elemental Ge", "solid BaTe from the Materials Project"]}, "opposite_growth": {"chemical_potentials_from_elements_at_0_K_eV": {"Te": 0.0}, "in_equilibrium_with": ["elemental Te"], "adds_to_formation_energy_eV": 0.26}}, "ground_state": {"method": "r²SCAN+rVV10", "program": "our DFT code", "energy_above_hull_meV_per_atom": 0, "magnetic_order": "none"}, "notes_on_the_results": {"notes": ["From another starting structure this defect rearranged the whole cell, so a lower form exists, its energies are upper limits, and its levels may be wrong.", "Aligned by the mean electrostatic potential, HSE06's valence-band top lies 0.24 eV below r²SCAN+rVV10's, and its conduction-band bottom 0.14 eV above r²SCAN+rVV10's, whose gap is 0.96 eV with the supercell's settings. These values leave out spin–orbit coupling, which narrows the ground state's gap by 0.04 eV. Unless it is said below, a deep level stays put while those edges move, so its depth changes by that edge's shift.", "The level (+2/0) takes more than one electron at once (negative U), and there the charge +1 lies 0.65 eV higher.", "At a charge of 0, its nearest Ge (at first 2.58 Å away) moves about 0.35 Å inwards. At a charge of +2, one Ge atom nearby moves 1.4 Å away from the site, and then has 1 Ge at 2.47 Å and 3 Te at 2.55 to 2.71 Å.", "A separate search, for the crystal's doping limits, found this defect lower, with a formation energy at the valence-band top of 3.17 eV at a charge of −2, though perhaps on another site. So a stable charge or a level may be missing or wrong here.", "With the Fermi level less than 0.02 eV above the valence-band top its energy is below zero, so it would form until it had pushed the Fermi level back.", "The remark that a lower form exists rests on a run at a charge of +4, beyond the charges that were calculated here. So a further charge may be stable, but that doesn't show a lower form at any of these."]}, "run_times": {"this_property": ["Our DFT code, r²SCAN single point (36 atoms, 8 k-points): 46 s on 4 vCPUs (AMD EPYC).", "Our DFT code, r²SCAN single point (36 atoms, 36 k-points): 34 s on 16 vCPUs (AMD EPYC).", "Our DFT code, r²SCAN single point with band energies, 4 runs (36 atoms, 8 k-points): from 39 s (bands at 14 k-points) to 1.8 min (bands at 53 k-points) on 16 vCPUs (AMD EPYC), summing to 4.3 min.", "Our DFT code, HSE06 single point with band energies (36 atoms, 4 k-points, bands at 3 k-points): 6.3 min on 32 vCPUs (Intel Xeon).", "Our DFT code, r²SCAN single point with band energies (36 atoms, 24 k-points, bands at 4 k-points): 44 s on 16 vCPUs (Intel Xeon).", "Our DFT code, r²SCAN DFPT Γ-point phonons, permittivity and Born charges with their ground state (36 atoms, 24 k-points, further k-points of its own for the field's response): 23 min on 16 vCPUs (Intel Xeon).", "pydefect, finite-size charge corrections, 9 runs: 2 to 3 s each on 4 vCPUs, summing to 22 s.", "Its runs, timed or not, include those on the perfect crystal, and any on an element, but not those behind its hull of competing phases."]}}